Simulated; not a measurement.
{"material": "amorphous Ge₆Se₉₄", "family": "infrared chalcogenide glasses", "design": {"base": "Se", "second": "Ge", "second_percent": 6, "third": null, "third_percent": 0, "fourth": null, "fourth_percent": 0}, "nominal_atomic_percent": {"Ge": 6.0, "Se": 94.0}, "method": "One cell of this glass, which learned potentials quenched from the melt and DFT then relaxed. One cell's values scatter about the glass's. The melts were cooled under a load, which was chosen to bring six trial glasses near their measured densities. So fast a quench leaves more disorder than a real glass has, and the composition may really crystallise or unmix. VASP then calculated the cells in r²SCAN+rVV10 at one k-point, without spin. A cell counts as relaxed if no force is over 0.15 eV/Å. A learned potential proposes how the ions follow a strain or a field, and directions in which it slides are pinned. That can leave one cell's modulus a fifth too high. The moduli are Voigt's averages, an upper bound. Neighbours are counted within 0.4 Å of the sum of their covalent radii but not across four-membered rings, and their means are over the atoms. The mean bond length averages each kind of bond's median. The formation energy is from the elements' crystals and molecules, whose runs had their own cutoff and k-meshes, with no correction. The electrons' responses are plain r²SCAN's. The spectrum is of independent electrons on a finer mesh, with the empty bands raised by HSE06's shift. Tauc's line is fitted where α is 100,000 to 400,000 per cm. The index is at 1550 nm, from that spectrum alone. The index leaves out the defects' absorption, below the Tauc gap or under 0.25 eV in r²SCAN. A nearly gapless cell's index can be a fifth from the others'.", "check_against_measurements": {"summary": "Against measurements on chalcogenide films and glasses, this method's mean error, and its root-mean-square error in a change, were: density 3% low and 4% (32 cases, and 1 with no value); Young's modulus 14% low and 20% (32 cases); index 7% high and 11% (18 cases); dielectric constant κ 4% high and 24% (8 cases, and 2 with no value); Tauc gap 22% low and 29% (27 cases). Over amorphous materials of all sorts, they were 1% high and 2% for 50 bond lengths, and 1% high and 13% for 53 coordination numbers. Between like materials the Tauc gap did no better than predicting no change. There were too few cases to judge dielectric constant κ. No formation energy or thermal conductivity was compared.", "properties": {"density": {"bar": "met", "least_change_taken_as_resolved": "10%"}, "Young's modulus": {"bar": "missed, with an error in a change of 20%, against a bar of 13% and 44% for predicting no change", "least_change_taken_as_resolved": "22%"}, "refractive index": {"bar": "missed, with an error in a change of 11%, against a bar of 3.5% and 22% for predicting no change", "least_change_taken_as_resolved": "13%"}, "mean bond length": {"bar": "missed, with an error in a change of 2.7% among films, against a bar of 2% and 22% for predicting no change", "least_change_taken_as_resolved": "4%"}, "mean coordination number": {"bar": "missed, with an error in a change of 13% (15% among films), against a bar of 10% and 69% for predicting no change", "least_change_taken_as_resolved": "17%"}}, "failed": {"Tauc gap, between like materials": "an error in a change of 29%, against a bar of 9% and 24% for predicting no change"}}, "atoms_in_the_cell": {"Ge": 6, "Se": 94}, "density_g_per_cm3": 4.12, "youngs_modulus_gpa": 10.421, "mean_coordination": 2.12, "mean_bond_length_angstrom": 2.366, "formation_energy_ev_per_atom": 0.046, "bulk_modulus_gpa": 9.572, "shear_modulus_gpa": 3.952, "failures": [], "structure_from_the_learned_potential": {"cubic_cell_side_angstrom": 14.628, "positions_angstrom": {"Ge": [[5.388, 7.403, 12.314], [12.561, 9.885, 8.648], [8.783, 0.764, 10.634], [3.223, 3.048, 3.186], [5.784, 8.519, 5.425], [8.14, 0.184, 13.969]], "Se": [[12.03, 7.767, 1.221], [4.442, 3.825, 5.065], [6.906, 13.628, 1.011], [0.57, 11.119, 13.375], [9.933, 10.813, 6.394], [13.614, 11.963, 1.777], [6.286, 13.198, 9.477], [11.645, 0.331, 13.035], [7.621, 3.738, 6.112], [7.007, 0.866, 9.046], [9.419, 13.684, 4.81], [11.907, 13.014, 2.966], [3.718, 11.315, 0.232], [9.605, 7.941, 4.355], [3.075, 9.131, 14.322], [10.385, 10.02, 13.885], [9.049, 2.748, 11.879], [0.868, 7.448, 1.938], [8.293, 7.181, 2.552], [14.575, 7.933, 12.774], [11.662, 12.07, 13.611], [1.69, 12.554, 11.775], [6.252, 9.368, 11.216], [6.982, 10.027, 3.949], [4.344, 10.284, 10.182], [3.93, 12.113, 11.716], [7.183, 2.292, 13.378], [10.653, 1.564, 7.713], [12.951, 1.652, 7.152], [7.304, 7.519, 6.966], [9.182, 10.536, 1.158], [10.413, 5.436, 8.112], [8.29, 13.504, 11.986], [0.021, 10.907, 9.089], [4.519, 1.222, 2.226], [12.144, 9.994, 6.305], [1.466, 14.103, 8.911], [7.124, 11.399, 0.339], [5.864, 6.82, 8.669], [12.079, 2.199, 2.78], [3.455, 6.775, 11.053], [3.54, 4.899, 1.738], [4.707, 7.027, 3.916], [4.657, 2.037, 0.052], [4.969, 7.771, 14.625], [7.592, 12.958, 6.105], [2.308, 1.146, 6.072], [14.14, 13.079, 8.155], [2.866, 12.343, 8.012], [7.086, 5.749, 12.348], [1.226, 2.123, 4.13], [3.419, 0.488, 13.269], [10.361, 12.482, 8.07], [0.688, 7.975, 6.238], [11.66, 6.133, 14.221], [3.801, 11.277, 2.606], [1.902, 4.792, 7.555], [14.105, 2.319, 9.075], [8.621, 0.962, 3.747], [9.81, 7.514, 9.073], [10.522, 7.17, 11.341], [0.48, 1.517, 0.743], [12.763, 0.321, 4.007], [8.629, 7.543, 12.658], [2.101, 12.624, 3.461], [10.822, 5.867, 4.507], [4.609, 1.576, 5.752], [13.803, 5.748, 13.278], [0.016, 4.594, 8.96], [4.898, 13.288, 7.543], [13.0, 7.684, 9.428], [2.334, 9.216, 5.15], [0.157, 2.097, 13.085], [0.469, 7.895, 10.491], [12.042, 5.95, 6.484], [13.425, 6.79, 2.867], [10.3, 0.444, 0.305], [6.147, 12.142, 4.444], [4.163, 1.49, 11.286], [2.541, 3.073, 10.673], [10.758, 10.957, 9.813], [12.524, 2.537, 12.871], [6.664, 5.751, 3.398], [7.801, 3.674, 8.559], [1.007, 5.719, 5.616], [1.533, 5.54, 0.712], [13.218, 11.346, 12.067], [5.595, 4.468, 8.519], [10.941, 0.302, 9.721], [9.4, 2.914, 4.882], [14.046, 3.233, 1.898], [4.066, 9.559, 6.714], [2.655, 4.88, 12.207], [0.289, 11.148, 3.561]]}}, "structure_relaxed_by_dft": {"cubic_cell_side_angstrom": 14.686, "positions_angstrom": {"Ge": [[5.482, 7.442, 12.306], [12.703, 9.952, 8.704], [8.711, 0.618, 10.615], [3.188, 3.157, 3.166], [5.873, 8.349, 5.429], [8.024, 0.061, 13.956]], "Se": [[12.251, 7.81, 1.366], [4.171, 3.847, 5.232], [6.754, 13.566, 0.907], [0.617, 11.244, 13.459], [10.242, 10.844, 6.272], [13.974, 12.489, 2.052], [6.283, 12.997, 9.336], [11.522, 0.313, 13.121], [7.566, 3.537, 6.094], [7.005, 0.648, 8.955], [9.439, 13.641, 4.697], [12.16, 13.537, 3.054], [3.753, 11.295, 0.202], [9.605, 7.791, 4.286], [3.097, 9.121, 14.354], [10.639, 10.152, 14.194], [8.9, 2.66, 11.802], [1.002, 7.515, 2.27], [8.354, 6.957, 2.49], [0.019, 8.02, 12.777], [11.835, 12.224, 13.883], [1.741, 12.716, 11.884], [6.168, 9.414, 11.089], [7.049, 9.844, 3.91], [4.164, 10.248, 10.191], [3.944, 12.136, 11.71], [7.12, 2.203, 13.392], [10.673, 1.517, 7.735], [13.006, 1.628, 7.258], [7.458, 7.211, 6.81], [9.27, 10.651, 1.303], [10.314, 5.556, 8.337], [8.255, 13.422, 11.988], [0.07, 10.978, 9.288], [4.56, 1.278, 2.45], [12.449, 9.992, 6.326], [1.527, 14.169, 8.846], [7.221, 11.336, 0.332], [6.184, 6.641, 8.702], [12.047, 2.54, 2.248], [3.588, 6.615, 11.096], [3.631, 4.884, 1.569], [4.747, 6.923, 3.864], [4.72, 1.891, 0.195], [5.057, 7.81, 14.611], [7.711, 12.808, 6.066], [1.718, 1.188, 5.787], [14.171, 13.164, 8.341], [2.821, 12.419, 7.793], [7.341, 5.96, 12.467], [1.02, 2.318, 3.733], [3.416, 0.31, 13.498], [10.552, 12.533, 7.928], [0.803, 8.082, 6.549], [11.828, 6.278, 14.329], [3.864, 11.162, 2.589], [1.776, 4.799, 7.859], [14.098, 2.277, 9.219], [8.482, 0.826, 3.681], [9.81, 7.718, 9.161], [10.629, 7.56, 11.392], [0.495, 1.965, 0.283], [12.653, 0.99, 3.909], [8.718, 7.891, 12.73], [2.549, 12.85, 3.523], [10.814, 5.717, 4.674], [4.047, 1.559, 5.821], [13.916, 5.854, 13.302], [14.575, 4.572, 9.252], [4.907, 13.264, 7.406], [13.096, 7.719, 9.457], [2.424, 9.266, 5.359], [14.417, 2.325, 12.701], [0.523, 7.905, 10.49], [11.95, 5.982, 6.669], [13.585, 6.78, 3.029], [10.142, 0.325, 0.324], [6.247, 11.97, 4.42], [4.172, 1.29, 11.523], [2.6, 2.961, 10.997], [10.841, 11.043, 9.752], [12.132, 2.613, 12.868], [6.677, 5.606, 3.433], [7.877, 3.368, 8.522], [0.928, 5.803, 5.929], [1.628, 5.761, 0.787], [13.273, 11.481, 12.205], [5.722, 4.324, 8.588], [10.93, 0.27, 9.766], [9.307, 2.774, 4.775], [14.029, 3.597, 1.483], [4.292, 9.469, 6.791], [2.847, 4.812, 12.438], [0.515, 11.79, 3.946]]}}, "run_times": ["melt and quench on a learned NEP in LAMMPS, and an anneal on PET-MAD-S 1.6, 6 runs (100 atoms): 904 to 954 s each on 4 vCPUs (AMD EPYC).", "r²SCAN+rVV10 relaxation in VASP, 6 runs (100 atoms): 637 to 1,082 s each on 16 vCPUs (AMD EPYC, Intel Xeon).", "r²SCAN response to a field in VASP, 2 runs (100 atoms): 2,117 to 2,390 s each on 16 vCPUs (AMD EPYC).", "r²SCAN+rVV10 force constants in VASP, 2 runs (100 atoms): 416 to 442 s each on 16 vCPUs (Intel Xeon).", "r²SCAN+rVV10 elastic constants in VASP, 6 runs (100 atoms): 895 to 1,852 s each on 16 vCPUs (AMD EPYC, Intel Xeon).", "HSE06 levels in VASP, 4 runs (100 atoms): 162 to 1,899 s each on 16 vCPUs (AMD EPYC, Intel Xeon).", "r²SCAN optical spectrum in VASP, 4 runs (100 atoms): 315 to 759 s each on 16 vCPUs (AMD EPYC, Intel Xeon).", "r²SCAN response to a field in VASP, with no result, 2 runs: 88 to 89 s each on 16 vCPUs (Intel Xeon)."]}